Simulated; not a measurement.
{"formula": "Ce7Ni3", "space_group": "P6_3mc", "property": "the elastic constants, and the bulk, shear and Young's moduli", "method": {"name": "small strains, starting from the crystal as relaxed in vdW-DF-cx", "program": "VASP 6.6.1", "run_in": "vdW-DF-cx", "as_run": ["VASP strained the relaxed crystal, in vdW-DF-cx."], "in_general": "The cell is strained slightly along each independent direction, its atoms are relaxed, and the elastic constants are read from the stresses, in the ground state's own method and magnetic order. The moduli are Hill's means for a dense polycrystal at 0 K. They say how a perfect crystal gives at first, and nothing of when it yields or breaks. Our DFT code, VASP or ABINIT gives the forces and stresses, and our own scripts fit the constants to them. Outside our DFT code they also relax the atoms, and they correct VASP's stress for its cutoff."}, "notes": ["VASP strained the relaxed crystal, in vdW-DF-cx."], "caution": "Some of these results are doubtful; see the notes after them.", "structure": {"cell": {"a": 9.339, "c": 5.882}, "sites": [["Ce", "2b", "1/3", "2/3", 0], ["Ce", "6c", 0.13, 0.87, 0.1773], ["Ce", "6c", 0.4589, 0.5411, 0.4432], ["Ni", "6c", 0.1873, 0.8127, 0.7194]], "relaxed_in": "vdW-DF-cx", "starting_structure": "a measured one from the Crystallography Open Database"}, "values": {"bulk_modulus_in_GPa": 61, "shear_modulus_in_GPa": 17, "Young's_modulus_in_GPa": 47}, "notes_on_the_results": {"notes": ["Elastic constants in GPa (atoms relaxed under strains of about 2%, x along a and y in the plane of a and b): C₁₁ = 79.9, C₁₂ = 49.3, C₁₃ = 49.2, C₃₃ = 95.7, C₄₄ = 17.0.", "A polycrystal, by Hill's mean: bulk modulus 61.0 GPa, shear modulus 16.9 GPa, Young's modulus 46.5 GPa, Poisson's ratio 0.37.", "A strain moves atoms by up to 0.07 Å, so a constant may depend on the strain's size."]}, "run_times": {"this_calculation": ["The learned potential PET-OMat, finite-difference Hessian to precondition DFT's relaxation, 5 runs (20 atoms): 9 to 12 s each on 4 vCPUs, summing to 52 s.", "VASP, vdW-DF-cx relaxation in a fixed cell for the elastic constants, 5 runs (20 atoms, 360 k-points): from 41 min (3 steps) to 5.4 h (5 steps) on 32 vCPUs, summing to 11 h.", "VASP, vdW-DF-cx single point for the elastic constants (20 atoms, 360 k-points): 17 min on 32 vCPUs (AMD EPYC).", "Together these used 376 vCPU-hours."]}}